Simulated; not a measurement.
{"property": "formation energy and charge levels of a defect in a 2D semiconductor or insulator", "host": "monolayer WS₂ (2H)", "formula": "WS2", "defect": "an adatom of Re", "symbol": "Re_ad", "series": ["Adatoms on monolayer WS₂, with what is put in changing", "Monolayers with Re as an adatom, with the host changing"], "method": "Plane-wave PAW DFT in our DFT code, on a free-standing monolayer that repeats only in its plane, with no symmetry and no vibrations. r²SCAN+rVV10 made 127 rough relaxations in a cell of 48 sites at one k-point, from different sites, remade bonds, random moves and net spins, and from the lowest neutral shapes among 120 relaxations in the learned potential PET-MAD and in another. r²SCAN+rVV10 relaxed the lowest few at each charge in the main cell of 108 sites at Γ, and HSE06, which has no dispersion here, relaxed the lowest few of those, and each charge's shape at the next. r²SCAN+rVV10 also tried HSE06's lowest. rev-vdW-DF2 relaxed only r²SCAN+rVV10's lowest, or failing that HSE06's. Each of these three functionals has its own lattice, which is held. Forces were brought under 0.025 eV/Å. The charges from −2 to +2 were tried. The screened hybrid is a single point on HSE06's structure. It is r²SCAN with a share of exact exchange that follows the sheet's calculated screening, from 7% at short range to 100% at long range. Spin–orbit coupling is only in the values that name it, which are single points with any moment along the normal. Each listed charge's lowest state in the main cell was tested by our DFT code's search for lower electronic states. A charged cell is corrected to a lone defect by our own form of the dielectric-slab correction (after Komsa and others, Phys. Rev. X 4, 031044), with r²SCAN+rVV10's static polarisabilities and the far atoms' potentials.", "lab_check_and_known_error": "This kind missed its lab check for levels, sites and ionisation energies, and passed it for the type of doping. The levels were measured by tunnelling in Mo and W dichalcogenides on substrates, while these sheets are free, and are themselves uncertain by 0.1 to 0.35 eV. With spin–orbit shifts added, HSE06's one-electron levels missed 21 measured depths by 0.30 eV on average (14% of the gap, against a mark of 10%), mostly by being shallower, and ordered 87% of clearly different pairs rightly. Its charge transition levels missed 12 by 0.29 eV (15%), the screened hybrid's by 0.27 (14%), and both ordered only 55% rightly. HSE06 had the measured type of doping in 24 of 26 cases, and the site, shape or spin in 10 of 14, some of them measured on thicker crystals, and two hosts' ionisation energies missed by 3% on average. Before doubtful measurements were set aside those were 25 of 29, 10 of 15 and, for three hosts, 6%. No formation energy was checked against a measurement. In r²SCAN+rVV10, and mostly in Mo and W dichalcogenides, a cell about twice as large moved formation energies and levels by 0.02 eV on average (under 1% of the mean energy or gap), though a shallow carrier's can move by 0.2. In that functional VASP repeated 49 formation energies to 0.02 eV on average (0.7% of their mean size), and 99 levels to under 0.01 eV (0.3% of the gap). In 59 cases from across this kind, a search with three times the starts found an HSE06 state that was over 0.1 eV lower (4% of a typical gap) at 10 of 195 charges, by up to 0.85 eV, though at none in a Mo or W dichalcogenide.", "definitions": "A defect counts as named while its guests stay near their sites and no other atom leaves its own by most of a bond. Other defects of the same atoms, such as swaps, weren't searched in full. Charge transition levels are thermodynamic, between the lowest shapes and spins found at each charge, and include the weakly screened energy of charging a sheet in vacuum. Of the band gaps, only the screened hybrid's and G₀W₀'s have that energy too, so a level just beyond another method's edge (a negative depth) can be inside a free sheet's gap. The screened hybrid's depths can be a few tenths of an eV too large, as its gap is mostly wider than G₀W₀'s and lacks spin–orbit coupling. A substrate or a dielectric would narrow the gap, and make donors and acceptors shallower. A carrier spreads over the cell if its mean weight on the outer half of the atoms is over 60% of that on all. A charge that is only such a carrier isn't counted, and a method that doesn't hold a charge has no value for its levels. A defect that is positive at mid-gap acts as a donor, and one that is negative as an acceptor, while a neutral one may still be a deep trap. There two charges are given where a level lies within 0.1 eV, and a neutral defect's spread carrier counts as given up. The screening length is 2π times the in-plane polarisability. One-electron levels are Kohn–Sham eigenvalues above that method's valence band, aligned by the far atoms with no charge correction. They're among the ten bands on either side of the last filled one, less those that spread over the cell. Without spin or spin–orbit coupling each holds two electrons. HSE06's solid reservoirs have r²SCAN+rVV10's cells, which are scaled to its own minimum unless they hold layers, chains or molecules. In a limit that is rich in one of the host's elements, the monolayer sets the other's, and no further compound is considered. A method in which the monolayer is unstable against its elements has no such limits. Heights count from the bent sheet, and nearest atoms are in Å from the defect's middle, with z along the normal. Moments are Hirshfeld's. A small v is a vacancy.", "notes": ["HSE06 suits metals poorly, so its formation energies that rest on metallic Re are less sure, though the levels don't rest on that. In HSE06, r²SCAN+rVV10 and rev-vdW-DF2 that metal has a cohesion of about 6.8, 8.0 and 8.1 eV an atom.", "In HSE06 and r²SCAN+rVV10 neutral Re_ad is metastable, since the same atoms are lower as another defect, which is described at the end. No barrier between them was calculated, and no other neutral value is of that form.", "Re_ad(0) is counted, in r²SCAN+rVV10 and the runs that start from it, with another shape. There: One Re lies 1.09 Å beyond the sheet's outer plane of atoms, in line with a site of W along the normal, with 3 S at 2.23 (×2) and 2.28 Å and 1 W at 2.65 Å.", "In r²SCAN+rVV10 the level to the charge +2 lies well inside the valence band, and isn't listed.", "In r²SCAN+rVV10 the level to the charge -2 lies well inside the conduction band, and isn't listed."], "host_values": {"lattice_constants_Å": {"HSE06": [3.159], "r²SCAN+rVV10": [3.17], "rev-vdW-DF2": [3.173]}, "bonds_in_HSE06_Å": {"W–S": [2.4]}, "band_gap_eV": {"HSE06": 2.36, "screened hybrid": 2.93, "r²SCAN+rVV10": 1.97, "rev-vdW-DF2": 1.86, "r²SCAN+rVV10 with spin–orbit coupling": 1.71, "G₀W₀ from r²SCAN, on HSE06's structure": 2.7}, "valence_band_from_the_vacuum_eV": {"HSE06": -6.11, "screened hybrid": -6.43, "r²SCAN+rVV10": -5.95, "rev-vdW-DF2": -5.93, "r²SCAN+rVV10 with spin–orbit coupling": -5.72}, "static_screening_length_in_r²SCAN+rVV10_Å": 37.7, "formation_energy_eV_per_formula_unit": {"HSE06": -2.74, "r²SCAN+rVV10": -2.55, "rev-vdW-DF2": -2.49}}, "formation_energy_when_neutral_eV": {"caution": "Some of these results are doubtful; see the notes after them.", "from hcp Re": {"HSE06": 6.63, "r²SCAN+rVV10": 6.78, "rev-vdW-DF2": 6.74}, "notes_on_the_results": {"caution": ["At the charge 0, r²SCAN+rVV10 has another shape or spin than HSE06, and rev-vdW-DF2 starts from that. At the charge 0 the same atoms were 1.7 eV lower as another defect, in HSE06, which isn't counted."]}}, "energy_released_as_the_free_neutral_atom_joins_the_sheet_eV": {"HSE06": 0.21, "r²SCAN+rVV10": 1.18, "rev-vdW-DF2": 1.34}, "charge_with_the_Fermi_level_at_mid_gap": {"HSE06": "+1 or 0", "screened hybrid": "+1 or 0", "r²SCAN+rVV10": "0", "rev-vdW-DF2": "0"}, "charges_stable_within_the_gap": {"HSE06": [1, 0, -1], "screened hybrid": [1, 0, -1]}, "charge_transition_levels": [{"transition": "(+1/0)", "caution": "Some of these results are doubtful; see the notes after them.", "from_the_vacuum_eV": {"HSE06": -4.87, "screened hybrid": -5.0, "r²SCAN+rVV10": -5.24, "rev-vdW-DF2": -5.88, "r²SCAN+rVV10 with spin–orbit coupling": -5.28}, "above_the_valence_band_eV": {"HSE06": 1.24, "screened hybrid": 1.43, "r²SCAN+rVV10": 0.71, "rev-vdW-DF2": 0.05, "r²SCAN+rVV10 with spin–orbit coupling": 0.44}, "below_the_conduction_band_eV": {"HSE06": 1.12, "screened hybrid": 1.5, "r²SCAN+rVV10": 1.26, "rev-vdW-DF2": 1.82, "r²SCAN+rVV10 with spin–orbit coupling": 1.27}, "notes_on_the_results": {"caution": ["At the charge 0, r²SCAN+rVV10 has another shape or spin than HSE06, and rev-vdW-DF2 starts from that. At the charge +1 the same atoms were 1.1 eV lower as another defect, in r²SCAN+rVV10's rough search, which isn't counted. At the charge 0 the same atoms were 1.7 eV lower as another defect, in HSE06, which isn't counted."]}}, {"transition": "(0/-1)", "caution": "Some of these results are doubtful; see the notes after them.", "from_the_vacuum_eV": {"HSE06": -4.16, "screened hybrid": -4.28, "r²SCAN+rVV10": -4.3, "rev-vdW-DF2": -4.52, "r²SCAN+rVV10 with spin–orbit coupling": -4.29}, "above_the_valence_band_eV": {"HSE06": 1.96, "screened hybrid": 2.15, "r²SCAN+rVV10": 1.65, "rev-vdW-DF2": 1.41, "r²SCAN+rVV10 with spin–orbit coupling": 1.43}, "below_the_conduction_band_eV": {"HSE06": 0.4, "screened hybrid": 0.77, "r²SCAN+rVV10": 0.33, "rev-vdW-DF2": 0.46, "r²SCAN+rVV10 with spin–orbit coupling": 0.28}, "notes_on_the_results": {"caution": ["At the charge 0, r²SCAN+rVV10 has another shape or spin than HSE06, and rev-vdW-DF2 starts from that. At the charge 0 the same atoms were 1.7 eV lower as another defect, in HSE06, which isn't counted. At the charge -1 the same atoms were 1.7 eV lower as another defect, in r²SCAN+rVV10's rough search, which isn't counted."]}}], "agreement_of_the_methods": "HSE06, r²SCAN+rVV10 and rev-vdW-DF2 agree on the sign of the formation energy from the elements, and span 0.15 eV, or 2% of the largest. HSE06, screened hybrid, r²SCAN+rVV10 and rev-vdW-DF2 agree on its charge at mid-gap, though a level lies close to there. From the vacuum, the 4 functionals' (+1/0) levels span 1.01 eV, or 43% of HSE06's gap. From the vacuum, the 4 functionals' (0/-1) levels span 0.36 eV, or 15% of HSE06's gap.", "states": [{"charge": 1, "method": "HSE06", "net_spin_μB": 6, "structure": "One Re lies 1.97 Å beyond the sheet's outer plane of atoms, in line with a site of W along the normal, with 3 S at 2.70 Å and 1 W at 3.52 Å.", "largest_moments_μB": ["Re 5.27", "S 0.11", "S 0.11", "S 0.11"], "Bader_charges_e": ["Re +0.70"], "one_electron_levels_in_the_gap_eV": {"HSE06": ["0.04: up, filled, 40% on W, 35% on S, 26% on Re", "2.05: down, empty, 36% on S, 33% on Re, 32% on W", "2.19 (×2): down, empty, 48% on Re, 27% on S, 25% on W"], "r²SCAN+rVV10 with spin–orbit coupling": ["1.25: empty", "1.38: empty", "1.50: empty", "1.68: empty"]}, "charge_correction_eV": 0.89, "nearest_atoms": ["Re 0.00 0.00 3.55", "S 0.00 1.85 1.58", "S 1.60 -0.93 1.58", "S -1.61 -0.93 1.58", "W 0.00 0.00 0.02"], "next_states_found": [{"higher_by_eV": {"HSE06": 0.13}, "net_spin_μB": 6, "structure": "One Re lies 2.08 Å beyond the sheet's outer plane of atoms, in a hollow, with 3 S at 2.77 Å."}, {"higher_by_eV": {"HSE06": 0.34}, "net_spin_μB": 4, "structure": "One Re lies 1.35 Å beyond the sheet's outer plane of atoms, in line with a site of W along the normal, with 3 S at 2.27 and 2.34 (×2) Å and 1 W at 2.90 Å."}]}, {"charge": 0, "method": "HSE06", "net_spin_μB": 3, "structure": "One Re lies 1.26 Å beyond the sheet's outer plane of atoms, in line with a site of W along the normal, with 3 S at 2.23 Å and 1 W at 2.86 Å.", "largest_moments_μB": ["Re 1.88", "W 0.25", "S 0.11", "S 0.11", "S 0.11", "W 0.05", "W 0.05"], "Bader_charges_e": ["Re +0.55"], "one_electron_levels_in_the_gap_eV": {"HSE06": ["0.20 (×2): up, filled, 40% on Re, 32% on W, 28% on S", "0.57: up, filled, 46% on Re, 29% on S, 24% on W", "0.83 (×2): up, filled, 41% on Re, 30% on W, 29% on S", "2.01: up, empty, 42% on Re, 29% on S, 28% on W", "0.79 (×2): down, filled, 52% on Re, 27% on S, 22% on W", "2.04: down, empty, 42% on S, 39% on W, 19% on Re", "2.21 (×2): down, empty, 41% on W, 36% on S, 23% on Re"], "r²SCAN+rVV10 with spin–orbit coupling": ["0.16: filled", "0.26: filled", "0.34: filled", "0.47: filled", "0.52: filled", "1.24: empty", "1.40: empty", "1.47: empty", "1.54: empty"]}, "nearest_atoms": ["Re 0.00 0.00 2.83", "S 0.00 1.87 1.61", "S 1.62 -0.93 1.61", "S -1.62 -0.93 1.61", "W 0.00 0.00 -0.03"], "next_states_found": [{"higher_by_eV": {"HSE06": 0.01}, "net_spin_μB": 3, "structure": "One Re lies 1.11 Å beyond the sheet's outer plane of atoms, in line with a site of W along the normal, with 3 S at 2.24 (×2) and 2.28 Å and 1 W at 2.65 Å."}, {"higher_by_eV": {"HSE06": 0.13}, "net_spin_μB": 5, "structure": "One Re lies 1.51 Å beyond the sheet's outer plane of atoms, in line with a site of W along the normal, with 3 S at 2.33, 2.39 and 2.43 Å and 1 W at 3.06 Å."}]}, {"charge": -1, "method": "HSE06", "net_spin_μB": 2, "structure": "One Re lies 1.12 Å beyond the sheet's outer plane of atoms, in line with a site of W along the normal, with 3 S at 2.21 Å and 1 W at 2.64 Å.", "largest_moments_μB": ["Re 1.44", "W 0.34"], "Bader_charges_e": ["Re +0.48"], "one_electron_levels_in_the_gap_eV": {"HSE06": ["0.48 (×2): up, filled, 50% on Re, 29% on S, 21% on W", "0.74: up, filled, 36% on S, 34% on Re, 30% on W", "1.06 (×2): up, filled, 36% on W, 35% on Re, 30% on S", "2.30: up, empty, 44% on Re, 29% on S, 27% on W", "1.04: down, filled, 40% on S, 34% on W, 27% on Re", "1.09 (×2): down, filled, 40% on Re, 31% on S, 29% on W"], "r²SCAN+rVV10 with spin–orbit coupling": ["0.31 (×2): filled", "0.49: filled", "0.64: filled", "0.74: filled", "0.88 (×2): filled", "0.98: filled", "1.57: empty", "1.62: empty", "1.69: empty"]}, "charge_correction_eV": 0.75, "nearest_atoms": ["Re 0.00 0.00 2.74", "S 0.00 1.97 1.75", "S 1.71 -0.99 1.75", "S -1.71 -0.99 1.75", "W 0.00 0.00 0.10"], "next_states_found": [{"higher_by_eV": {"HSE06": 0.37}, "net_spin_μB": 4, "structure": "One Re lies 1.33 Å beyond the sheet's outer plane of atoms, in line with a site of W along the normal, with 3 S at 2.25 Å and 1 W at 2.91 Å."}]}], "lowest_neutral_shapes_of_the_search": [{"method": "r²SCAN+rVV10, roughly, in the small cell", "above_the_lowest_eV": 0.0, "net_spin_μB": 3, "structure": "One Re lies 1.08 Å beyond the sheet's outer plane of atoms, in line with a site of W along the normal, with 3 S at 2.23 (×2) and 2.29 Å and 1 W at 2.65 Å."}, {"method": "r²SCAN+rVV10, roughly, in the small cell", "above_the_lowest_eV": 0.02, "net_spin_μB": 3, "structure": "One Re lies 1.25 Å beyond the sheet's outer plane of atoms, in line with a site of W along the normal, with 3 S at 2.23 Å and 1 W at 2.86 Å."}, {"method": "r²SCAN+rVV10, roughly, in the small cell", "above_the_lowest_eV": 0.61, "net_spin_μB": 3, "structure": "One Re lies 0.96 Å beyond the sheet's outer plane of atoms, in a hollow, with 3 S at 2.20 Å and 3 W at 3.09 Å."}, {"method": "r²SCAN+rVV10, roughly, in the small cell", "above_the_lowest_eV": 0.64, "net_spin_μB": 5, "structure": "One Re lies 2.04 Å beyond the sheet's outer plane of atoms, in a hollow, with 3 S at 2.67 and 2.71 (×2) Å."}], "the_same_neutral_atoms_as_another_defect": {"lower_by_eV": {"HSE06": 1.7, "r²SCAN+rVV10": 1.83}, "method": "HSE06", "net_spin_μB": 1, "structure": "One S lies 2.07 Å outwards and 0.51 Å sideways from a site of S, with 1 Re at 2.10 Å. From it, that site's other neighbours are 3 W at 3.77, 4.18 and 4.43 Å. One Re lies 0.33 Å outwards and 0.67 Å sideways from a site of S, with 3 S at 2.10, 2.45 and 2.65 Å and 4 W at 2.56, 2.63, 2.97 and 3.49 Å."}, "run_times": ["r²SCAN+rVV10 single point in our DFT code (48 atoms): 13 s on 4 vCPUs (AMD EPYC).", "r²SCAN+rVV10 rough relaxations of the search, up to eight in turn, in our DFT code, 25 runs (49 atoms): 58 to 3,637 s each on 4 vCPUs (AMD EPYC 9755).", "relaxations with a learned potential, and not DFT (49 atoms): 3 s on one shared H100.", "relaxations with the learned potential PET-MAD, and not DFT (49 atoms): 77 s on 16 vCPUs (Intel Xeon).", "r²SCAN+rVV10 single point in our DFT code, 5 runs (108 to 109 atoms): 21 to 110 s each on 16 vCPUs (AMD EPYC, AMD EPYC 9755, Intel Xeon 6975P-C).", "r²SCAN+rVV10 relaxation in our DFT code, 17 runs (109 atoms): 91 to 344 s each on 16 vCPUs (AMD EPYC 9755, Intel Xeon 6975P-C, Intel Xeon Platinum 8488C).", "HSE06 single point in our DFT code (108 atoms): 15 s on one H200.", "HSE06 relaxation in our DFT code, 14 runs (109 atoms): 14 to 26 s each on one H100.", "r²SCAN+rVV10 search for a lower electronic state in our DFT code, 5 runs (109 atoms): 191 to 265 s each on 16 vCPUs (AMD EPYC 9755, Intel Xeon 6975P-C).", "HSE06 search for a lower electronic state in our DFT code, 5 runs (109 atoms): 25 to 53 s each on one H100.", "screened hybrid single point in our DFT code (108 atoms): 20 s on one H200.", "screened hybrid single point with a search for a lower electronic state in our DFT code, 3 runs (109 atoms): 57 to 80 s each on one H100.", "rev-vdW-DF2 single point in our DFT code (108 atoms): 19 s on 16 vCPUs (AMD EPYC).", "rev-vdW-DF2 relaxation with a search for a lower electronic state in our DFT code, 3 runs (109 atoms): 198 to 205 s each on 16 vCPUs (AMD EPYC 9755, Intel Xeon 6975P-C).", "r²SCAN+rVV10 spin–orbit single point in our DFT code (108 atoms): 9 s on one H200.", "r²SCAN+rVV10 spin–orbit single point with a search for a lower electronic state in our DFT code, 3 runs (109 atoms): 30 to 33 s each on one H100."]}